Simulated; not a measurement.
{"formula": "ZrCo6Al5", "space_group": "Cmmm", "property": "orbital make-up of the electronic states", "method": {"name": "r²SCAN, with Löwdin's projections of the states", "program": "our DFT code", "known_error": "In our tests on 61 crystals, our DFT code and VASP agreed within 0.05 eV on a centre and 1 point on a share nine times in ten, but another choice of orbitals often changes a share by 10 to 60% of itself, and typically moves a centre by 0.1 eV, or by 0.3 for an early metal's d and 0.7 for a metal's p."}, "notes": ["Our DFT code projects the states on free atoms' orbitals, made orthogonal by Löwdin's method, and our own script averages over energy, so counts and shares are approximate.", "A shell's centre is the mean energy of the middle 80% of its filled states, over all its element's atoms, and its marks are the means around their 10% and 90% points. Its count includes its share of the bonds, so a formally empty shell has one too.", "Energies are from the Fermi level, and states are counted down to −12 eV, or −17 for Zr 4d and Al 3p. A shell may have gaps between its marks, so its centre is a mean and needn't be a level. Weight in a distant band can pull a mark far out, and the centre too.", "Densities of states are of both spins, and are converged to about 5%, except beside narrow peaks and in dips. Those at the Fermi level are averaged over about 0.1 eV, so beside a steep edge they take in its tail.", "The rest of the states lies in shells that aren't named, such as most elements' outer s, or in no orbital, as between the atoms. Most metals' empty p shells aren't projected on, so their neighbours' counts and shares take in part of that weight.", "The remaining notes are on the crystal's structure and ground state.", "r²SCAN puts the magnetic metals Cr, Fe and Co too low in energy beside many of their compounds, so one that has been made can seem unstable, most of all where that element is among its competing phases.", "r²SCAN can give a metal moments that are too large, or that the real one lacks, and can choose the wrong order."], "structure": {"cell": {"a": 4.139, "b": 12.425, "c": 5.738}, "sites": [["Zr", "2a", 0, 0, 0], ["Co", "4l", 0, 0.5, 0.2625], ["Co", "8n", 0, 0.1697, 0.2578], ["Al", "2d", 0, 0, 0.5], ["Al", "4i", 0, 0.3295, 0], ["Al", "4j", 0, 0.3343, 0.5]], "relaxed_in": "r²SCAN", "starting_structure": "a calculated one from the Alexandria database"}, "values": {"filled_shells": {"Zr 4d": {"electrons_per_atom": 3.3, "centre_eV": -3.05, "lower_mark_eV": -5.7, "upper_mark_eV": -1.3}, "Co 3d": {"electrons_per_atom": 8.0, "centre_eV": -2.02, "lower_mark_eV": -3.8, "upper_mark_eV": -0.9}, "Al 3p": {"electrons_per_atom": 2.4, "centre_eV": -4.04, "lower_mark_eV": -7.7, "upper_mark_eV": -1.3}}, "states_at_the_fermi_level_per_eV_per_atom": 0.25, "mean_states_per_eV_per_atom_in_ranges_from_the_fermi_level": {"−1.5 to 0 eV": 1.07, "−0.3 to 0 eV": 0.25, "0 to 0.3 eV": 0.28, "0 to 1.5 eV": 0.46}, "shares_at_the_fermi_level_percent": {"Co 3d": 58, "Al 3p": 21, "Zr 4d": 7, "the rest": 14}, "states_at_the_fermi_level_per_eV_per_atom_of_its_element": {"Zr 4d": 0.21, "Co 3d": 0.29, "Al 3p": 0.13}}, "ground_state": {"method": "r²SCAN", "program": "our DFT code", "energy_above_hull_meV_per_atom": 54, "magnetic_order": "antiferromagnetic"}, "notes_on_the_results": {"notes": ["Within 1.5 eV of the Fermi level the density of states, per eV and atom and averaged over about 0.1 eV, is highest (2.32) at −1.30 eV. It stays above half of that from −2.63 to −0.83 eV, which reaches beyond those 1.5 eV. Within 1.5 eV of the Fermi level it is lowest (0.25) at the Fermi level."]}, "run_times": {"this_property": ["Our DFT code, r²SCAN single point with density of states (12 atoms, 486 k-points, 3,468-point k-mesh for the density of states, spin-polarised): 3.3 min on 16 vCPUs (AMD EPYC)."]}}